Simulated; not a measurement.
{"title": "Dissociative adsorption, on bare α-quartz SiO₂(0001), closed by siloxane bridges: InMe₃ dissociates at its bond to Me", "sort": "dissociative adsorption", "process": "Steps of this sort occur in chemical vapour and atomic layer deposition. These molecules and this surface are one of many combinations that were calculated for comparison, and need not be a working process.", "equation": "InMe₃ → InMe₂* + Me*", "notation": "A star marks what is bound to the surface. Me is methyl.", "surface": "bare α-quartz SiO₂(0001), closed by siloxane bridges", "molecules": ["InMe₃, trimethylindium (TMIn)"], "series": [{"series": "on several surfaces: InMe₃ dissociates at its bond to Me", "what_changes": "the surface", "here": "bare α-quartz SiO₂(0001), closed by siloxane bridges"}, {"series": "on bare α-quartz SiO₂(0001), closed by siloxane bridges: MMe₃ dissociates at its bond to Me", "what_changes": "the central atom M", "here": "In"}], "method": {"slab": "The slab was cut from the bulk crystal, with five planes of Si. Its lowest layers are held at the bulk's places, and their cut bonds are capped with OH. Its top was annealed with the learned potential PET-MAD-S 1.6, and r²SCAN+rVV10 then chose among several forms. The cell has r²SCAN+rVV10's own lattice constants. Its highest filled level lies at its back. For this record DFT relaxed all but the 56 held atoms of the slab's 126 (Si₃₅H₁₄O₇₇), in a periodic cell of 12.88 by 12.88 Å at 120° (1.44 nm²) that is 25 Å high. Any DFT that went into making the slab beforehand, as for its lattice constants, was done in our DFT code, another plane-wave PAW code.", "dft": "Plane-wave PAW DFT in VASP 6.6.1, with a cutoff of 500 eV, the Γ point alone, Gaussian smearing of 0.01 eV and a dipole correction. Each gas is one molecule in a box, at the same cutoff. The PAW datasets are VASP's C_GW_new, H_GW, In_d, O_GW_new and Si, whose projectors are applied in real space on slabs. Structures were converged on r²SCAN+rVV10's own forces, to 0.03 eV/Å unless a doubt says otherwise, by our optimiser, in which a learned potential only chooses the next point. Each energy is then a single point from a fresh start, with its total moment held at a whole number. Where a closed shell on a slab had orbitals that polarise easily, or a narrow gap, a start with opposed moments was tried too, and a triplet if that won, if the gap was narrow or, in r²SCAN+rVV10, if one atom had filled and empty levels close together. A molecule with a small gap was tried at other total moments. Other methods began from r²SCAN+rVV10's moments, and on a slab kept an open shell's total. The lowest state is given, and that search can miss a lower one. The values in HSE06-D3(BJ), rev-vdW-DF2 and RPBE are such single points on r²SCAN+rVV10's structures, and not those methods' own minima or saddles. RPBE has no dispersion term, so can put a state that dispersion binds, as it does a large adsorbed molecule, far too high. Short launches in RPBE start each run, seed its spins, and print the charges of r²SCAN+rVV10's orbitals, which they then hold still. Their energies and forces, of which VASP can warn, aren't used.", "search": "Paths were searched with the potential PET-MAD (PET-MAD-S 1.6, learned from r²SCAN without spin), with D3(BJ) added. From 4 choices of reacting atoms it relaxed 211 poses with the bonds half made, tried to climb from 28 of them to saddles, and drove the bonds from 52 other starts, and found 8 paths, repeats included. A second learned potential made 80 further searches for saddles and relaxed 200 poses of the adsorbed gas. The product that is given began as the second potential's proposal. 3 of the lowest paths were then tried in DFT. A path, or another reaction altogether, may exist.", "zero_point_terms": "They are harmonic, from the vibrations of 19 atoms at and around the reacting bonds, with all the others held. Each is for r²SCAN+rVV10's own states, and needn't suit a method whose value is between others. DFT's are from central differences of 0.03 Å, which soften the turning of an X–H, so that a free H₂'s or HF's reads up to about 200i cm⁻¹. "}, "known_errors": ["This sort of step missed our check against measurements. Against 2 measured activation energies of water's and methanol's sticking on Si(001), with zero-point terms added, r²SCAN+rVV10 was off by 0.45 eV on average (123% of their mean size), and too low in each. On the same structures the error was 0.27 eV (74%) in HSE06-D3(BJ), 0.33 eV (92%) in rev-vdW-DF2, 0.15 eV (40%) in RPBE. An apparent activation energy of sticking is only a rough measure of the saddle's energy from the gas. No precursor was checked. These checks, and any counts of repeated searches, are from calculations in our DFT code, another code. On our DFT code's structures for 81 cases, VASP's barriers and energies differed from that code's by a mean 0.016 eV in r²SCAN+rVV10 (1.4% of their mean size), by 0.009 eV or less in HSE06-D3(BJ) and RPBE (under 1%), and by 0.031 eV in rev-vdW-DF2 (3%). In the 38 quickest of 64 cases that were repeated whole, r²SCAN+rVV10's values differed by a median 0.013 eV (1%). But three of those searches ended with another path or site, and had values up to fourfold, or 1.5 eV, apart.", "In 97 random steps of this kind, searched with one potential, a second search with twice the tries found a path more than 0.1 eV lower, or one with no barrier, in 16, where barriers averaged 0.9 eV. Three slower ones hadn't ended, and neither search can find a mechanism that wasn't among its routes.", "In our DFT code, a finer k-mesh moved barriers and reaction energies by under 0.01 eV on average (under 1%), and by 0.17 eV at most.", "Energies are electronic ones, extrapolated to no smearing, with no zero-point, thermal or entropy terms and no spin–orbit coupling. They hold for this slab and coverage, and the slab's size wasn't varied for this case."], "doubts": ["This face is a dense and perfect network, which holds both Si atoms of an opened bridge close together. So a high energy here is probably mostly strain, and says little about an amorphous film's siloxane bridges."], "reacting_bonds": {"where_the_product's_search_began": "with the molecule's In brought to an O atom bonded to two Si, and its C to a Si atom bonded to four O, across the bond between those", "bonds_to_form": ["In127–O81", "C128–Si69"], "bonds_to_break": ["In127–C128", "O81–Si69"]}, "outcome": "No path for this step was found, so the barrier is unknown. One search ended thus: “The search hadn't ended after 365 DFT calculations.” The product is the lowest that a separate search with the potential found, relaxed by DFT.", "values": [{"quantity": "barrier", "definition": "No path was found.", "eV": null}, {"quantity": "adsorption energy", "definition": "The energy of the adsorbed complex less that of the reactants apart. It's negative where the gas binds, before it reacts. Only places near the reacting sites were searched.", "eV": {"r²SCAN+rVV10": -0.55, "HSE06-D3(BJ)": -0.63, "rev-vdW-DF2": -0.48, "RPBE": 0.28}, "agreement": "The slab's 3 methods with dispersion agree on the sign, and span 0.15 eV, or 27% of r²SCAN+rVV10's value. RPBE, without dispersion, has the opposite sign to r²SCAN+rVV10.", "zero_point_term_to_add_eV": {"r²SCAN+rVV10": 0.05}}, {"quantity": "reaction energy"}], "notes": ["HSE06-D3(BJ)'s exact exchange is on VASP's coarser grid (PRECFOCK = Fast). "], "states": {"about": "All of these are r²SCAN+rVV10's, unless a key names another method. An atom's number is its place in the cell, and a bonded neighbour is any atom within about 1.3 times the sum of the covalent radii, which at a saddle can be a mere contact. Energies count from the surface before the step, with any arriving gas far away. A slab's gap and edges are those of the whole thin slab at its k-points, surface states and underside included, so they aren't the material's own. Where a molecule has no bound empty level, its LUMO is a state of its box. The dipole is the whole cell's, and is positive where its positive end is on top. Bader's charges are from VASP's smooth valence density, in basins that critic2 found, and in tests lay up to 0.23 e from those of our DFT code (about 6% of Si's, and 10% of H's). ", "in_order": [{"state": "the surface before the step", "is": "a minimum", "lengths_Å": {"O81–Si69": 1.61}, "bonded_neighbours_Å": {"Si69": "O76 1.60, O125 1.61, O81 1.61, O60 1.62", "O81": "Si69 1.61, Si88 1.61"}, "bader_charges_e": {"Si69": 3.24, "O81": -1.61}, "gap_eV": {"r²SCAN+rVV10": 6.52, "HSE06-D3(BJ)": 7.71}, "band_edges_from_the_vacuum_eV": {"r²SCAN+rVV10": {"highest_filled": -8.78, "lowest_empty": -2.26}, "HSE06-D3(BJ)": {"highest_filled": -9.71, "lowest_empty": -2.0}}, "dipole_e_Å": -0.36}, {"state": "the arriving gas", "is": "a molecule of InC₃H₉", "lengths_Å": {"In127–C128": 2.17}, "bonded_neighbours_Å": {"In127": "C128 2.17, C132 2.17, C136 2.17", "C128": "H131 1.09, H130 1.09, H129 1.09, In127 2.17"}, "bader_charges_e": {"In127": 1.19, "C128": -0.32}, "homo_lumo_gap_eV": {"r²SCAN+rVV10": 4.72, "HSE06-D3(BJ)": 5.37}}, {"state": "the adsorbed complex", "is": "a minimum off the path, the lowest that was found with the gas whole, which may lie at another site", "energy_eV": -0.55, "lengths_Å": {"In127–C128": 2.17, "In127–O81": 2.77, "In127–Si88": 3.76}, "bonded_neighbours_Å": {"O81": "Si69 1.62, Si88 1.63", "Si88": "O123 1.60, O73 1.60, O81 1.63, O53 1.63", "In127": "C128 2.17, C136 2.18, C132 2.18", "C128": "H131 1.09, H130 1.09, H129 1.09, In127 2.17"}, "bader_charges_e": {"O81": -1.63, "Si88": 3.24, "In127": 1.22, "C128": -0.37, "sum over the atoms from the gas": 0.01}, "gap_eV": {"r²SCAN+rVV10": 3.6, "HSE06-D3(BJ)": 4.39}, "dipole_e_Å": -0.47}, {"state": "the surface after the step", "is": "a minimum", "lengths_Å": {"In127–O81": 2.51, "C128–Si69": 1.84, "In127–C128": 3.42, "O81–Si69": 3.16}, "bonded_neighbours_Å": {"Si69": "O60 1.62, O125 1.62, O76 1.63, C128 1.84", "O81": "Si88 1.67, Si66 1.71, In127 2.51", "In127": "C132 2.13, C136 2.14, O122 2.37, O81 2.51", "C128": "H129 1.09, H130 1.09, H131 1.10, Si69 1.84"}, "bader_charges_e": {"Si69": 3.12, "O81": -1.61, "In127": 1.36, "C128": -0.78, "sum over the atoms from the gas": 0.18}, "gap_eV": {"r²SCAN+rVV10": 5.27, "HSE06-D3(BJ)": 6.03}, "band_edges_from_the_vacuum_eV": {"r²SCAN+rVV10": {"highest_filled": -6.82, "lowest_empty": -1.55}, "HSE06-D3(BJ)": {"highest_filled": -7.33, "lowest_empty": -1.3}}, "dipole_e_Å": 0.39, "other_bonds_since_the_reactants": "Si66–O81 and O122–In127 formed"}]}, "structures": {"about": "Positions in Å of the reacting groups and the atoms that hold them, with the vacuum along +z. The slab is periodic in its plane, so two bonded atoms may be printed a cell apart. The minima and saddles are r²SCAN+rVV10's.", "the surface before the step": "O60 6.79 5.02 11.69; Si66 3.23 1.91 13.30; Si69 6.91 5.10 13.30; O76 7.94 6.26 13.70; O81 5.46 5.38 13.93; Si88 4.19 4.62 13.29; O122 3.76 0.49 13.85; O125 7.44 3.68 13.85", "the surface after the step": "O60 6.39 5.06 12.00; Si66 3.03 2.03 13.09; Si69 6.79 5.08 13.57; O76 7.99 6.18 13.65; O81 4.28 3.17 13.36; Si88 3.39 4.35 12.59; O122 3.95 0.86 14.00; O125 7.42 3.62 13.89; In127 4.62 2.35 15.71; C128 5.67 5.52 14.97; H129 4.84 4.86 15.18; H130 5.25 6.52 14.86; H131 6.35 5.53 15.83; C132 6.49 1.78 16.57; H133 7.31 2.20 15.99; H134 6.57 0.69 16.57; H135 6.51 2.15 17.59; C136 2.84 3.28 16.46; H137 2.13 2.51 16.72; H138 3.12 3.86 17.35; H139 2.40 3.94 15.71"}, "run_times": ["search for the step's paths with the learned potential PET-MAD and D3(BJ) (139 atoms): 21,862 s on 16 vCPUs (AMD EPYC).", "first guesses at the step's saddles with the learned potential PET-MAD and D3(BJ) (139 atoms): 366 s on 16 vCPUs (Intel Xeon).", "searches for saddles and their ends with a learned potential, and not DFT, 2 runs (139 atoms): 7 to 449 s each on one shared H100.", "relaxations with a learned potential, and not DFT, 2 runs (139 atoms): 26 to 81 s each on one shared H100.", "checks of the proposed structures with the learned potential PET-MAD and D3(BJ), 2 runs (139 atoms): 23 to 36 s each on 8 vCPUs (AMD EPYC).", "r²SCAN+rVV10 relaxation in VASP, with the learned potential PET-MAD choosing the steps, 6 runs (126 to 139 atoms): 406 to 805 s each on 32 vCPUs (AMD EPYC, Intel Xeon).", "r²SCAN+rVV10 single point in VASP, after a rough start in RPBE, 6 runs (126 to 139 atoms): 220 to 397 s each on 32 vCPUs (AMD EPYC, Intel Xeon).", "r²SCAN+rVV10 relaxation of a molecule in VASP, with the learned potential PET-MAD choosing the steps (13 atoms): 1,842 s on 8 vCPUs (AMD EPYC).", "r²SCAN+rVV10 single point of a molecule in VASP, after a rough start in RPBE (13 atoms): 201 s on 8 vCPUs (AMD EPYC).", "r²SCAN+rVV10 search for saddles and their ends in VASP, with the learned potential PET-MAD choosing the steps (139 atoms): 86,429 s on 32 vCPUs (Intel Xeon).", "search for the lowest product with the learned potential PET-MAD and D3(BJ) (139 atoms): 285 s on 16 vCPUs (Intel Xeon).", "rev-vdW-DF2 single point of a molecule in VASP, after a rough start in RPBE (13 atoms): 94 s on 8 vCPUs (Intel Xeon).", "RPBE single point of a molecule in VASP, after a rough start in RPBE (13 atoms): 39 s on 8 vCPUs (AMD EPYC).", "HSE06-D3(BJ) single point of a molecule in VASP, after a rough start in RPBE (13 atoms): 58 s on 8 vCPUs (Intel Xeon).", "rev-vdW-DF2 single point in VASP, after a rough start in RPBE, 3 runs (126 to 139 atoms): 247 to 286 s each on 16 vCPUs (AMD EPYC, Intel Xeon).", "RPBE single point in VASP, after a rough start in RPBE, 3 runs (126 to 139 atoms): 164 to 257 s each on 16 vCPUs (Intel Xeon).", "HSE06-D3(BJ) single point in VASP, after a rough start in RPBE, 3 runs (126 to 139 atoms): 413 to 463 s each on 32 vCPUs (AMD EPYC).", "r²SCAN+rVV10 force constants by finite differences in VASP, 3 runs (126 to 139 atoms): 4,060 to 7,933 s each on 32 vCPUs (AMD EPYC, Intel Xeon).", "r²SCAN+rVV10 force constants by finite differences in VASP (13 atoms): 3,836 s on 8 vCPUs (Intel Xeon)."]}